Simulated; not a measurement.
{"formula": "MgCuP", "space_group": "F-43m", "property": "Bader charges", "method": {"name": "r²SCAN, with Bader's analysis of the density", "program": "our DFT code", "known_error": "In our tests on over 100 crystals, our DFT code's and VASP's mean charges of an element differed by 0.01 e in the median, and by about 0.3 e at most, in perchlorates, where our DFT code's match a calculation with all the electrons."}, "notes": ["A Bader charge is not an oxidation state: in a salt it's usually smaller, and in an alloy it also counts how the atoms share the space.", "Our own script averages the atoms' charges, and gives any maximum of the density on a bond between two like atoms of a non-metal or metalloid to those atoms.", "The remaining notes are on the crystal's structure and ground state.", "The gap in r²SCAN is typically 20 to 30% too narrow, by our tests."], "caution": "The crystal's structure or ground state is in some doubt; see the notes after the results.", "values": {"mean_charges_e": {"Mg": 1.65, "Cu": 0.1, "P": -1.76}, "mean_basin_volumes_Å3": {"Mg": 5.7, "Cu": 15.9, "P": 27.1}}, "structure": {"cell": {"a": 5.797}, "sites": [["Mg", "4a", 0, 0, 0], ["Cu", "4b", 0.5, 0.5, 0.5], ["P", "4c", 0.25, 0.25, 0.25]], "relaxed_in": "r²SCAN", "starting_structure": "a calculated one from the Alexandria database"}, "ground_state": {"method": "r²SCAN", "program": "our DFT code", "energy_above_hull_meV_per_atom": 57, "magnetic_order": "none"}, "notes_on_the_results": {"notes": ["The remaining notes are on the crystal's structure and ground state.", "The crystal lies 57 meV per atom above another structure of this formula, one from the Materials Project in space group Pnma."]}, "run_times": {"this_property": ["Our DFT code, r²SCAN single point with Bader charges (3 atoms, 9×9×9 k-mesh): 5 s on 4 vCPUs (Intel Xeon)."]}}